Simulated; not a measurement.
{"formula": "Li2NpSn3Se6", "space_group": "C2/m", "property": "magnetic ordering temperature, exchange couplings and magnons", "method": {"name": "r²SCAN linear response, with a classical Monte Carlo", "program": "The DFT code and UppASD 6.0.2", "known_error": "Our tests had too few crystals with such spins to give its error."}, "notes": ["These values belong to the calculated collinear order, which may well not be the real one, and another order would have others.", "The spins are turned slightly, with all the electrons free to relax, and the energy is mapped on E = −Σ J e·e over pairs of unit vectors, so a positive J favours parallel spins.", "The response is on a k-mesh of 60 points, with 252 empty bands and a smearing of 0.05 eV.", "The Curie–Weiss temperature is much rougher than an ordering temperature, and can have the wrong sign where couplings compete.", "With the same couplings, quantum spins S would have mean-field and Curie–Weiss temperatures (S + 1)/S times as large as these classical ones.", "The remaining notes are on the crystal's structure and ground state.", "A partly filled 5f shell has several states in r²SCAN, and a calculation can end in one that is up to 0.1 eV per atom above the lowest, with another gap and another ranking of the magnetic orders.", "The ground state's moments on neptunium are the spins alone, without the orbital moments that spin–orbit coupling brings. The real moments on neptunium, and their order, may be quite different, or they may vanish.", "r²SCAN puts the filled 5f levels of neptunium too high and the empty ones too low, so the real gap may be much wider than r²SCAN's.", "r²SCAN+rVV10 can choose the wrong magnetic order, or give one to a crystal that really has none."], "caution": "Some of these results are doubtful; see the notes after them.", "values": {"neel_temperature_K": null}, "structure": {"cell": {"a": 7.074, "b": 12.261, "c": 7.305, "beta": 107.96}, "sites": [["Li", "4g", 0, 0.3232, 0], ["Np", "2a", 0, 0, 0], ["Sn", "2d", 0, 0.5, 0.5], ["Sn", "4h", 0, 0.1648, 0.5], ["Se", "4i", 0.2411, 0, 0.7512], ["Se", "8j", 0.2428, 0.1619, 0.2278]], "relaxed_in": "r²SCAN+rVV10", "starting_structure": "a calculated one from the Alexandria database"}, "ground_state": {"method": "r²SCAN+rVV10", "program": "dft", "energy_above_hull_meV_per_atom": 48, "magnetic_order": "antiferromagnetic"}, "notes_on_the_results": {"notes": ["Because of the f moments of Np, none of the figures below is given as a value.", "In this calculation it is an insulator. Its spins are Np 3.06 μB, with what they induce around them. Spin–orbit coupling is left out, and the functional describes the f moments of Np badly, so what follows may be far from the truth.", "The chief couplings in meV, each with the first atom's number of such neighbours and how their spins lie: Np–Np −0.80 (4 at 7.08 Å, half opposed), −0.57 (2 at 7.08 Å, opposed), −1.08 (2 at 7.30 Å, parallel), −1.92 (2 at 8.46 Å, opposed), −0.36 (4 at 9.36 Å, half opposed), −2.21 (2 at 11.63 Å, opposed).", "All of one atom's couplings add up to: Np +3.71 meV. In such a sum each counts as positive where it favours this order. The model fades them out between 7 and 14 Å, and each sum is of the faded ones, though the chief couplings are given whole. Pairs that the crystal's symmetry relates have different couplings in this order, which no Heisenberg model on a rigid lattice would give. The couplings are therefore averaged, and then add up to: Np +3.55 meV. In the model, parallel spins lie 7.9 meV per spin above this order, with the structure held.", "Cooled in UppASD, the model ends in another collinear order, 2.1 meV per spin below this order. That gain is 53.8% of the cooled state's energy. In that state the Np–Np pairs at 7.08 Å that are parallel in this order have a mean cosine of −1.00, and the Np–Np pairs at 7.30 Å that are parallel in this order have a mean cosine of −1.00. That is for the averaged couplings. With those that were calculated, a small turn lowers this order's energy markedly, so a canted state or another order may lie lower.", "In a classical Monte Carlo (UppASD) the cooled state orders at 22 K, against 30 K in mean field. That state isn't the collinear order that was calculated. Couplings from small turns may not hold so far from the calculated order, so they suggest only that turning some spins would lower it. The order's stiffness depends on distant couplings, which fade out of the model between 7 and 14 Å, so the Monte Carlo's figure is rough. The Curie–Weiss temperature is −47 K for these classical spins.", "In our tests this response put near neighbours' couplings up to about 4 meV too far in favour of the order that it started from. With couplings as weak as these, that can decide whether the order is stable, and raise its temperature and its magnons' energies and speeds.", "The remaining notes are on the crystal's structure and ground state.", "The ground state's band edges weren't searched for again with spin–orbit coupling, so its gap with that may be too wide."]}, "run_times": {"this_property": ["r²SCAN single point (24 atoms, 32 k-points, spin-polarised, light settings): 5.1 min on 16 vCPUs (Intel Xeon).", "r²SCAN single point with exchange couplings (24 atoms, 60 k-points, spin-polarised): 24 min on 32 vCPUs (Intel Xeon).", "UppASD, classical Heisenberg Monte Carlo temperature scan with the model's ground state (2 spins and 32 couplings per cell, supercells of some thousands of spins): 28 s on 16 vCPUs (AMD EPYC).", "Together these used 14 vCPU-hours."]}}